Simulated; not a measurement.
{"material": "amorphous BaCaO₂ on GaN", "family": "amorphous insulators on GaN and silicon carbide", "design": {"channel": "GaN", "host": "Ca", "guest": "Ba", "share": 0.5, "nitrogen": 0}, "what": "one periodic stack of amorphous BaCaO₂ and GaN(0001), with two interfaces", "formula": "Ba26Ca26Ga120H18N120O61", "method": "Quenched from the melt with the learned potential PET-MAD, and partly relaxed in r²SCAN with the channel's inner planes held. The barriers use this stack's line-up, HSE06 edges for the channel, and dielectric-dependent PBE0 edges for the vibrating glass. The channel is two mirrored halves, whose backs are capped with hydrogen and face each other across a gap.", "check_against_measurements": {"summary": "Barriers for holes were compared with 18 photoemission values from three groups, mostly of simple oxides on GaN. A change of insulator within one group's values was 0.63 eV off, against 1.03 eV for predicting no change, but among the metal oxides alone it was hardly better than predicting no change. Barriers for electrons failed the same check (1.6 eV off, no better than no change), and oxynitrides, the interface's own dipole and the other properties are unchecked.", "properties": {"barrier for holes": {"bar": "missed, with an error in a change of 0.63 eV, where 0.5 was allowed and predicting no change gives 1.03", "least_change_taken_as_resolved": "0.65 eV"}}, "failed": {"barrier for electrons": "an error in a change of 1.63 eV, against a bar of 0.50 and 1.60 for predicting no change"}}, "known_limit": "Against 12 measured cases on GaN and SiC, ten of this method's conduction edges were within about 0.8 eV, as often high as low. MgO's was about 3 eV too low, and that of an oxide of Al and Ti 1.5 eV too high. So a change in the barrier for electrons between insulators was no better than predicting none.", "caveats": ["By our own rule, a cell is partly crystallised if its cations' strongest Bragg peak is over half a perfect crystal's. Glassy ones have 0.15 to 0.4 of it, and some lie between.", "The hybrid's gaps of these glasses can miss those of real films by about 2 eV either way. Silica's is 9.9 eV against a measured 8.9 (Afanas'ev and Stesmans, 2000), and MgO's barriers on GaN are 2.3 eV for holes and 0.1 for electrons, against a measured 1.2 and 2.8 (Supardan and colleagues, 2019)."], "quench_ps": 13.8, "partly_crystallised": false, "strongest_bragg_peak_of_the_cations": 0.252, "barriers_ev": {"electrons": 1.3, "holes": -0.397}, "r2scan_gap_at_one_k_point_ev": 1.075, "largest_force_left_ev_angstrom": 0.139, "structure_from_learned_potential": {"lattice_angstrom": [[9.567, 5.524, 0.0], [-9.567, 5.524, 0.0], [0.0, 0.0, 53.513]], "sites_fractional": [["Ga", 0.0075, 0.5028, 0.5272], ["Ga", 0.1594, 0.8228, 0.5255], ["Ga", 0.0095, 0.0071, 0.5258], ["Ga", 0.1694, 0.3359, 0.5166], ["Ga", 0.341, 0.6704, 0.528], ["Ga", 0.3388, 0.1671, 0.5172], ["Ga", 0.4952, 0.4894, 0.5256], ["Ga", 0.667, 0.8396, 0.5259], ["Ga", 0.4969, 0.0036, 0.5276], ["Ga", 0.6808, 0.3395, 0.5247], ["Ga", 0.8325, 0.6768, 0.5258], ["Ga", 0.832, 0.1616, 0.5137], ["N", 0.1729, 0.6628, 0.5129], ["N", 0.328, 0.9945, 0.5127], ["N", 0.1732, 0.1711, 0.5108], ["N", 0.3363, 0.5026, 0.5124], ["N", 0.5004, 0.8396, 0.5136], ["N", 0.5089, 0.3319, 0.5116], ["N", 0.6586, 0.6651, 0.5136], ["N", 0.8394, 0.998, 0.5113], ["N", 0.666, 0.1659, 0.5118], ["N", 0.8437, 0.511, 0.5133], ["N", 0.0011, 0.8383, 0.5126], ["N", 0.0001, 0.3329, 0.5115], ["Ga", 0.1681, 0.666, 0.4767], ["Ga", 0.3323, 0.9959, 0.4756], ["Ga", 0.1655, 0.1647, 0.4739], ["Ga", 0.3372, 0.5045, 0.4754], ["Ga", 0.4998, 0.834, 0.477], ["Ga", 0.5031, 0.3357, 0.4749], ["Ga", 0.6663, 0.6668, 0.4767], ["Ga", 0.8335, 0.9951, 0.4747], ["Ga", 0.6619, 0.1661, 0.4749], ["Ga", 0.8359, 0.503, 0.4767], ["Ga", 0.0001, 0.833, 0.4764], ["Ga", 0.0009, 0.3368, 0.4739], ["N", 0.0, 0.5, 0.4638], ["N", 0.1667, 0.8333, 0.4638], ["N", 0.0, 0.0, 0.4638], ["N", 0.1667, 0.3333, 0.4638], ["N", 0.3333, 0.6667, 0.4638], ["N", 0.3333, 0.1667, 0.4638], ["N", 0.5, 0.5, 0.4638], ["N", 0.6667, 0.8333, 0.4638], ["N", 0.5, 0.0, 0.4638], ["N", 0.6667, 0.3333, 0.4638], ["N", 0.8333, 0.6667, 0.4638], ["N", 0.8333, 0.1667, 0.4638], ["Ga", 0.0, 0.5, 0.4272], ["Ga", 0.1667, 0.8333, 0.4272], ["Ga", 0.0, 0.0, 0.4272], ["Ga", 0.1667, 0.3333, 0.4272], ["Ga", 0.3333, 0.6667, 0.4272], ["Ga", 0.3333, 0.1667, 0.4272], ["Ga", 0.5, 0.5, 0.4272], ["Ga", 0.6667, 0.8333, 0.4272], ["Ga", 0.5, 0.0, 0.4272], ["Ga", 0.6667, 0.3333, 0.4272], ["Ga", 0.8333, 0.6667, 0.4272], ["Ga", 0.8333, 0.1667, 0.4272], ["N", 0.1667, 0.6667, 0.4153], ["N", 0.3333, 1.0, 0.4153], ["N", 0.1667, 0.1667, 0.4153], ["N", 0.3333, 0.5, 0.4153], ["N", 0.5, 0.8333, 0.4153], ["N", 0.5, 0.3333, 0.4153], ["N", 0.6667, 0.6667, 0.4153], ["N", 0.8333, 1.0, 0.4153], ["N", 0.6667, 0.1667, 0.4153], ["N", 0.8333, 0.5, 0.4153], ["N", 0.0, 0.8333, 0.4153], ["N", 1.0, 0.3333, 0.4153], ["Ga", 0.1667, 0.6667, 0.3787], ["Ga", 0.3333, 1.0, 0.3787], ["Ga", 0.1667, 0.1667, 0.3787], ["Ga", 0.3333, 0.5, 0.3787], ["Ga", 0.5, 0.8333, 0.3787], ["Ga", 0.5, 0.3333, 0.3787], ["Ga", 0.6667, 0.6667, 0.3787], ["Ga", 0.8333, 1.0, 0.3787], ["Ga", 0.6667, 0.1667, 0.3787], ["Ga", 0.8333, 0.5, 0.3787], ["Ga", 0.0, 0.8333, 0.3787], ["Ga", 1.0, 0.3333, 0.3787], ["N", 0.0, 0.5, 0.3667], ["N", 0.1667, 0.8333, 0.3667], ["N", 0.0, 0.0, 0.3667], ["N", 0.1667, 0.3333, 0.3667], ["N", 0.3333, 0.6667, 0.3667], ["N", 0.3333, 0.1667, 0.3667], ["N", 0.5, 0.5, 0.3667], ["N", 0.6667, 0.8333, 0.3667], ["N", 0.5, 0.0, 0.3667], ["N", 0.6667, 0.3333, 0.3667], ["N", 0.8333, 0.6667, 0.3667], ["N", 0.8333, 0.1667, 0.3667], ["Ga", 0.0, 0.5, 0.3302], ["Ga", 0.1667, 0.8333, 0.3302], ["Ga", 0.0, 0.0, 0.3302], ["Ga", 0.1667, 0.3333, 0.3302], ["Ga", 0.3333, 0.6667, 0.3302], ["Ga", 0.3333, 0.1667, 0.3302], ["Ga", 0.5, 0.5, 0.3302], ["Ga", 0.6667, 0.8333, 0.3302], ["Ga", 0.5, 0.0, 0.3302], ["Ga", 0.6667, 0.3333, 0.3302], ["Ga", 0.8333, 0.6667, 0.3302], ["Ga", 0.8333, 0.1667, 0.3302], ["N", 0.1667, 0.6667, 0.3182], ["N", 0.3333, 1.0, 0.3182], ["N", 0.1667, 0.1667, 0.3182], ["N", 0.3333, 0.5, 0.3182], ["N", 0.5, 0.8333, 0.3182], ["N", 0.5, 0.3333, 0.3182], ["N", 0.6667, 0.6667, 0.3182], ["N", 0.8333, 1.0, 0.3182], ["N", 0.6667, 0.1667, 0.3182], ["N", 0.8333, 0.5, 0.3182], ["N", 0.0, 0.8333, 0.3182], ["N", 1.0, 0.3333, 0.3182], ["H", 0.3333, 1.0, 0.2992], ["H", 0.1667, 0.1667, 0.2992], ["H", 0.3333, 0.5, 0.2992], ["H", 0.5, 0.8333, 0.2992], ["H", 0.6667, 0.6667, 0.2992], ["H", 0.6667, 0.1667, 0.2992], ["H", 0.8333, 0.5, 0.2992], ["H", 0.0, 0.8333, 0.2992], ["H", 1.0, 0.3333, 0.2992], ["Ga", 0.0065, 0.4973, 0.9972], ["Ga", 0.1591, 0.8343, 0.9959], ["Ga", 0.0051, 0.0104, 0.9986], ["Ga", 0.1678, 0.3339, 0.0074], ["Ga", 0.3399, 0.676, 0.9968], ["Ga", 0.3408, 0.1869, 0.0016], ["Ga", 0.4871, 0.4781, 0.0031], ["Ga", 0.6686, 0.832, 0.996], ["Ga", 0.4975, 0.0134, 0.9995], ["Ga", 0.6743, 0.3341, 0.0102], ["Ga", 0.8206, 0.6542, 0.996], ["Ga", 0.8261, 0.157, 0.9977], ["N", 0.1688, 0.6699, 0.0096], ["N", 0.325, 0.0059, 0.0105], ["N", 0.1695, 0.169, 0.0142], ["N", 0.333, 0.5052, 0.0123], ["N", 0.5042, 0.8431, 0.0099], ["N", 0.509, 0.3315, 0.0166], ["N", 0.6555, 0.6569, 0.0101], ["N", 0.8321, 0.9964, 0.0111], ["N", 0.6703, 0.1654, 0.0136], ["N", 0.8425, 0.5028, 0.0115], ["N", 0.9898, 0.83, 0.0092], ["N", 0.9962, 0.3272, 0.0116], ["Ga", 0.1679, 0.6682, 0.0469], ["Ga", 0.3314, 0.9995, 0.0476], ["Ga", 0.166, 0.1644, 0.0501], ["Ga", 0.3347, 0.5035, 0.0494], ["Ga", 0.5015, 0.8346, 0.047], ["Ga", 0.4991, 0.3328, 0.0518], ["Ga", 0.6669, 0.6674, 0.0474], ["Ga", 0.8329, 0.9989, 0.0475], ["Ga", 0.6669, 0.1628, 0.0499], ["Ga", 0.8385, 0.5051, 0.049], ["Ga", 0.999, 0.833, 0.0467], ["Ga", 0.9967, 0.3323, 0.0487], ["N", 0.0, 0.5, 0.0605], ["N", 0.1667, 0.8333, 0.0605], ["N", 0.0, 0.0, 0.0605], ["N", 0.1667, 0.3333, 0.0605], ["N", 0.3333, 0.6667, 0.0605], ["N", 0.3333, 0.1667, 0.0605], ["N", 0.5, 0.5, 0.0605], ["N", 0.6667, 0.8333, 0.0605], ["N", 0.5, 0.0, 0.0605], ["N", 0.6667, 0.3333, 0.0605], ["N", 0.8333, 0.6667, 0.0605], ["N", 0.8333, 0.1667, 0.0605], ["Ga", 0.0, 0.5, 0.0971], ["Ga", 0.1667, 0.8333, 0.0971], ["Ga", 0.0, 0.0, 0.0971], ["Ga", 0.1667, 0.3333, 0.0971], ["Ga", 0.3333, 0.6667, 0.0971], ["Ga", 0.3333, 0.1667, 0.0971], ["Ga", 0.5, 0.5, 0.0971], ["Ga", 0.6667, 0.8333, 0.0971], ["Ga", 0.5, 0.0, 0.0971], ["Ga", 0.6667, 0.3333, 0.0971], ["Ga", 0.8333, 0.6667, 0.0971], ["Ga", 0.8333, 0.1667, 0.0971], ["N", 0.1667, 0.6667, 0.109], ["N", 0.3333, 1.0, 0.109], ["N", 0.1667, 0.1667, 0.109], ["N", 0.3333, 0.5, 0.109], ["N", 0.5, 0.8333, 0.109], ["N", 0.5, 0.3333, 0.109], ["N", 0.6667, 0.6667, 0.109], ["N", 0.8333, 1.0, 0.109], ["N", 0.6667, 0.1667, 0.109], ["N", 0.8333, 0.5, 0.109], ["N", 0.0, 0.8333, 0.109], ["N", 1.0, 0.3333, 0.109], ["Ga", 0.1667, 0.6667, 0.1456], ["Ga", 0.3333, 1.0, 0.1456], ["Ga", 0.1667, 0.1667, 0.1456], ["Ga", 0.3333, 0.5, 0.1456], ["Ga", 0.5, 0.8333, 0.1456], ["Ga", 0.5, 0.3333, 0.1456], ["Ga", 0.6667, 0.6667, 0.1456], ["Ga", 0.8333, 1.0, 0.1456], ["Ga", 0.6667, 0.1667, 0.1456], ["Ga", 0.8333, 0.5, 0.1456], ["Ga", 0.0, 0.8333, 0.1456], ["Ga", 1.0, 0.3333, 0.1456], ["N", 0.0, 0.5, 0.1576], ["N", 0.1667, 0.8333, 0.1576], ["N", 0.0, 0.0, 0.1576], ["N", 0.1667, 0.3333, 0.1576], ["N", 0.3333, 0.6667, 0.1576], ["N", 0.3333, 0.1667, 0.1576], ["N", 0.5, 0.5, 0.1576], ["N", 0.6667, 0.8333, 0.1576], ["N", 0.5, 0.0, 0.1576], ["N", 0.6667, 0.3333, 0.1576], ["N", 0.8333, 0.6667, 0.1576], ["N", 0.8333, 0.1667, 0.1576], ["Ga", 0.0, 0.5, 0.1941], ["Ga", 0.1667, 0.8333, 0.1941], ["Ga", 0.0, 0.0, 0.1941], ["Ga", 0.1667, 0.3333, 0.1941], ["Ga", 0.3333, 0.6667, 0.1941], ["Ga", 0.3333, 0.1667, 0.1941], ["Ga", 0.5, 0.5, 0.1941], ["Ga", 0.6667, 0.8333, 0.1941], ["Ga", 0.5, 0.0, 0.1941], ["Ga", 0.6667, 0.3333, 0.1941], ["Ga", 0.8333, 0.6667, 0.1941], ["Ga", 0.8333, 0.1667, 0.1941], ["N", 0.1667, 0.6667, 0.2061], ["N", 0.3333, 1.0, 0.2061], ["N", 0.1667, 0.1667, 0.2061], ["N", 0.3333, 0.5, 0.2061], ["N", 0.5, 0.8333, 0.2061], ["N", 0.5, 0.3333, 0.2061], ["N", 0.6667, 0.6667, 0.2061], ["N", 0.8333, 1.0, 0.2061], ["N", 0.6667, 0.1667, 0.2061], ["N", 0.8333, 0.5, 0.2061], ["N", 0.0, 0.8333, 0.2061], ["N", 1.0, 0.3333, 0.2061], ["H", 0.3333, 1.0, 0.2252], ["H", 0.1667, 0.1667, 0.2252], ["H", 0.3333, 0.5, 0.2252], ["H", 0.5, 0.8333, 0.2252], ["H", 0.6667, 0.6667, 0.2252], ["H", 0.6667, 0.1667, 0.2252], ["H", 0.8333, 0.5, 0.2252], ["H", 0.0, 0.8333, 0.2252], ["H", 1.0, 0.3333, 0.2252], ["O", 0.0494, 0.0766, 0.9663], ["Ba", 0.114, 0.0996, 0.7046], ["Ba", 0.2522, 0.4221, 0.8171], ["O", 0.3895, 0.334, 0.9761], ["Ca", 0.3645, 0.1841, 0.8406], ["O", 0.3235, 0.4443, 0.6383], ["Ba", 0.8844, 0.5397, 0.6942], ["O", 0.0055, 0.6342, 0.6134], ["Ca", 0.8281, 0.6956, 0.6273], ["O", 0.5951, 0.403, 0.7458], ["O", 0.3876, 0.6042, 0.7799], ["O", 0.7028, 0.2487, 0.6704], ["O", 0.0601, 0.6368, 0.887], ["Ba", 0.7596, 0.9394, 0.7457], ["Ca", 0.1754, 0.4064, 0.6711], ["O", 0.7159, 0.9441, 0.7946], ["O", 0.4865, 0.0378, 0.5605], ["O", 0.2344, 0.2692, 0.8552], ["Ba", 0.7379, 0.3323, 0.9488], ["O", 0.0167, 0.4668, 0.5603], ["O", 0.365, 0.8385, 0.6739], ["Ca", 0.5225, 0.8868, 0.5851], ["O", 0.2639, 0.4278, 0.7103], ["Ba", 0.5978, 0.1016, 0.8736], ["O", 0.3382, 0.8051, 0.614], ["O", 0.7142, 0.3452, 0.5577], ["O", 0.06, 0.5223, 0.6659], ["O", 0.9481, 0.8819, 0.7634], ["Ca", 0.6015, 0.6251, 0.5789], ["Ba", 0.4974, 0.4402, 0.7077], ["O", 0.6838, 0.7826, 0.6101], ["O", 0.8781, 0.2105, 0.851], ["Ba", 0.4246, 0.0465, 0.703], ["O", 0.3478, 0.9346, 0.796], ["O", 0.4217, 0.3134, 0.8024], ["O", 0.9951, 0.9378, 0.62], ["O", 0.9758, 0.8186, 0.7007], ["Ca", 0.0621, 0.8148, 0.7383], ["O", 0.989, 0.5756, 0.7384], ["Ba", 0.9292, 0.8561, 0.9423], ["O", 0.0395, 0.9466, 0.8219], ["O", 0.1268, 0.7764, 0.558], ["Ba", 0.2311, 0.352, 0.5908], ["O", 0.0611, 0.2623, 0.7894], ["Ca", 0.9702, 0.3878, 0.8844], ["O", 0.7503, 0.302, 0.7888], ["Ca", 0.1836, 0.6513, 0.5836], ["Ca", 0.8421, 0.0267, 0.6313], ["O", 0.0463, 0.0602, 0.5581], ["Ba", 0.1689, 0.6477, 0.934], ["Ca", 0.8358, 0.8227, 0.7997], ["Ca", 0.8684, 0.5503, 0.5773], ["Ca", 0.5226, 0.5047, 0.7753], ["Ba", 0.5149, 0.5569, 0.9471], ["O", 0.0128, 0.1829, 0.6627], ["Ca", 0.4791, 0.8371, 0.7843], ["O", 0.0039, 0.4577, 0.9641], ["Ca", 0.6542, 0.3872, 0.8152], ["O", 0.7135, 0.9328, 0.6666], ["Ca", 0.167, 0.144, 0.6402], ["O", 0.7758, 0.6006, 0.9631], ["O", 0.3695, 0.6818, 0.9629], ["O", 0.3683, 0.6651, 0.5618], ["Ba", 0.691, 0.4771, 0.8861], ["Ca", 0.8431, 0.1788, 0.8074], ["O", 0.9233, 0.1588, 0.7224], ["O", 0.9899, 0.233, 0.6066], ["Ba", 0.496, 0.1356, 0.7669], ["Ba", 0.0717, 0.3825, 0.7467], ["Ca", 0.8716, 0.9033, 0.5811], ["Ba", 0.8214, 0.1886, 0.5724], ["Ba", 0.1571, 0.092, 0.7818], ["O", 0.7577, 0.3118, 0.903], ["O", 0.7309, 0.5896, 0.7953], ["Ba", 0.1951, 0.9523, 0.5915], ["O", 0.3335, 0.9834, 0.8563], ["O", 0.5964, 0.6953, 0.7156], ["Ba", 0.3177, 0.0857, 0.9422], ["O", 0.7115, 0.6027, 0.6637], ["O", 0.4775, 0.3996, 0.9113], ["Ca", 0.524, 0.286, 0.5793], ["O", 0.6822, 0.8273, 0.9617], ["O", 0.3408, 0.2016, 0.607], ["O", 0.5147, 0.933, 0.744], ["O", 0.2591, 0.0399, 0.7355], ["Ba", 0.5077, 0.053, 0.643], ["O", 0.1447, 0.839, 0.9618], ["O", 0.8061, 0.1548, 0.9639], ["Ca", 0.2161, 0.8793, 0.8901], ["Ba", 0.8911, 0.368, 0.6327], ["Ca", 0.8043, 0.4921, 0.7645], ["Ba", 0.1699, 0.8125, 0.8266], ["Ca", 0.769, 0.7883, 0.6877], ["O", 0.6768, 0.0758, 0.6106], ["Ba", 0.999, 0.0658, 0.8595], ["O", 0.5876, 0.3046, 0.853], ["O", 0.1017, 0.3445, 0.9118], ["Ca", 0.0232, 0.2599, 0.9496], ["Ca", 0.2547, 0.2809, 0.8973], ["Ca", 0.8209, 0.1413, 0.6857], ["Ca", 0.5396, 0.9162, 0.9475], ["Ba", 0.5142, 0.3802, 0.6428], ["O", 0.3219, 0.1577, 0.6702], ["O", 0.5089, 0.0744, 0.9673], ["O", 0.6724, 0.4881, 0.6025], ["O", 0.3999, 0.9243, 0.9159], ["Ba", 0.3811, 0.7053, 0.7191], ["O", 0.1392, 0.0293, 0.9042], ["O", 0.8136, 0.6993, 0.5594], ["Ba", 0.5003, 0.7248, 0.6454], ["O", 0.6903, 0.8892, 0.5587], ["O", 0.4556, 0.425, 0.5577], ["Ca", 0.1786, 0.7269, 0.6469]]}, "structure_after_r2scan": {"lattice_angstrom": [[9.567, 5.524, 0.0], [-9.567, 5.524, 0.0], [0.0, 0.0, 53.513]], "sites_fractional": [["Ga", 0.0055, 0.5024, 0.5274], ["Ga", 0.1604, 0.8243, 0.5262], ["Ga", 0.0103, 0.0065, 0.526], ["Ga", 0.169, 0.3345, 0.5181], ["Ga", 0.3406, 0.6699, 0.528], ["Ga", 0.3379, 0.1671, 0.5183], ["Ga", 0.4933, 0.4887, 0.5256], ["Ga", 0.6672, 0.8402, 0.5264], ["Ga", 0.4966, 0.0023, 0.5276], ["Ga", 0.678, 0.3394, 0.525], ["Ga", 0.8323, 0.6778, 0.5264], ["Ga", 0.8327, 0.1624, 0.515], ["N", 0.1718, 0.6634, 0.5132], ["N", 0.3284, 0.9952, 0.5128], ["N", 0.1731, 0.1706, 0.5106], ["N", 0.3349, 0.5019, 0.5124], ["N", 0.5007, 0.8389, 0.5134], ["N", 0.5072, 0.3319, 0.5115], ["N", 0.6584, 0.6653, 0.5138], ["N", 0.8398, 0.9987, 0.5116], ["N", 0.6665, 0.1668, 0.5119], ["N", 0.8422, 0.5112, 0.5135], ["N", 0.0011, 0.8378, 0.5128], ["N", 0.0008, 0.3334, 0.5116], ["Ga", 0.1681, 0.6662, 0.4771], ["Ga", 0.3323, 0.9963, 0.476], ["Ga", 0.1659, 0.1653, 0.4743], ["Ga", 0.3362, 0.5038, 0.4758], ["Ga", 0.4997, 0.8339, 0.4772], ["Ga", 0.5027, 0.3353, 0.4752], ["Ga", 0.6661, 0.6668, 0.4771], ["Ga", 0.8334, 0.9957, 0.4752], ["Ga", 0.6626, 0.1662, 0.4753], ["Ga", 0.8358, 0.5033, 0.477], ["Ga", 0.0001, 0.833, 0.4767], ["Ga", 0.0011, 0.3366, 0.4744], ["N", 0.0, 0.5, 0.4638], ["N", 0.1667, 0.8333, 0.4638], ["N", 0.0, 0.0, 0.4638], ["N", 0.1667, 0.3333, 0.4638], ["N", 0.3333, 0.6667, 0.4638], ["N", 0.3333, 0.1667, 0.4638], ["N", 0.5, 0.5, 0.4638], ["N", 0.6667, 0.8333, 0.4638], ["N", 0.5, 0.0, 0.4638], ["N", 0.6667, 0.3333, 0.4638], ["N", 0.8333, 0.6667, 0.4638], ["N", 0.8333, 0.1667, 0.4638], ["Ga", 0.0, 0.5, 0.4272], ["Ga", 0.1667, 0.8333, 0.4272], ["Ga", 0.0, 0.0, 0.4272], ["Ga", 0.1667, 0.3333, 0.4272], ["Ga", 0.3333, 0.6667, 0.4272], ["Ga", 0.3333, 0.1667, 0.4272], ["Ga", 0.5, 0.5, 0.4272], ["Ga", 0.6667, 0.8333, 0.4272], ["Ga", 0.5, 0.0, 0.4272], ["Ga", 0.6667, 0.3333, 0.4272], ["Ga", 0.8333, 0.6667, 0.4272], ["Ga", 0.8333, 0.1667, 0.4272], ["N", 0.1667, 0.6667, 0.4153], ["N", 0.3333, 1.0, 0.4153], ["N", 0.1667, 0.1667, 0.4153], ["N", 0.3333, 0.5, 0.4153], ["N", 0.5, 0.8333, 0.4153], ["N", 0.5, 0.3333, 0.4153], ["N", 0.6667, 0.6667, 0.4153], ["N", 0.8333, 1.0, 0.4153], ["N", 0.6667, 0.1667, 0.4153], ["N", 0.8333, 0.5, 0.4153], ["N", 0.0, 0.8333, 0.4153], ["N", 1.0, 0.3333, 0.4153], ["Ga", 0.1667, 0.6667, 0.3787], ["Ga", 0.3333, 1.0, 0.3787], ["Ga", 0.1667, 0.1667, 0.3787], ["Ga", 0.3333, 0.5, 0.3787], ["Ga", 0.5, 0.8333, 0.3787], ["Ga", 0.5, 0.3333, 0.3787], ["Ga", 0.6667, 0.6667, 0.3787], ["Ga", 0.8333, 1.0, 0.3787], ["Ga", 0.6667, 0.1667, 0.3787], ["Ga", 0.8333, 0.5, 0.3787], ["Ga", 0.0, 0.8333, 0.3787], ["Ga", 1.0, 0.3333, 0.3787], ["N", 0.0, 0.5, 0.3667], ["N", 0.1667, 0.8333, 0.3667], ["N", 0.0, 0.0, 0.3667], ["N", 0.1667, 0.3333, 0.3667], ["N", 0.3333, 0.6667, 0.3667], ["N", 0.3333, 0.1667, 0.3667], ["N", 0.5, 0.5, 0.3667], ["N", 0.6667, 0.8333, 0.3667], ["N", 0.5, 0.0, 0.3667], ["N", 0.6667, 0.3333, 0.3667], ["N", 0.8333, 0.6667, 0.3667], ["N", 0.8333, 0.1667, 0.3667], ["Ga", 0.0, 0.5, 0.3302], ["Ga", 0.1667, 0.8333, 0.3302], ["Ga", 0.0, 0.0, 0.3302], ["Ga", 0.1667, 0.3333, 0.3302], ["Ga", 0.3333, 0.6667, 0.3302], ["Ga", 0.3333, 0.1667, 0.3302], ["Ga", 0.5, 0.5, 0.3302], ["Ga", 0.6667, 0.8333, 0.3302], ["Ga", 0.5, 0.0, 0.3302], ["Ga", 0.6667, 0.3333, 0.3302], ["Ga", 0.8333, 0.6667, 0.3302], ["Ga", 0.8333, 0.1667, 0.3302], ["N", 0.1667, 0.6667, 0.3182], ["N", 0.3333, 1.0, 0.3182], ["N", 0.1667, 0.1667, 0.3182], ["N", 0.3333, 0.5, 0.3182], ["N", 0.5, 0.8333, 0.3182], ["N", 0.5, 0.3333, 0.3182], ["N", 0.6667, 0.6667, 0.3182], ["N", 0.8333, 1.0, 0.3182], ["N", 0.6667, 0.1667, 0.3182], ["N", 0.8333, 0.5, 0.3182], ["N", 0.0, 0.8333, 0.3182], ["N", 1.0, 0.3333, 0.3182], ["H", 0.3333, 1.0, 0.2992], ["H", 0.1667, 0.1667, 0.2992], ["H", 0.3333, 0.5, 0.2992], ["H", 0.5, 0.8333, 0.2992], ["H", 0.6667, 0.6667, 0.2992], ["H", 0.6667, 0.1667, 0.2992], ["H", 0.8333, 0.5, 0.2992], ["H", 0.0, 0.8333, 0.2992], ["H", 1.0, 0.3333, 0.2992], ["Ga", 0.0038, 0.4952, 0.9975], ["Ga", 0.1566, 0.8322, 0.9958], ["Ga", 0.0023, 0.008, 0.9988], ["Ga", 0.1683, 0.332, 0.0064], ["Ga", 0.3362, 0.6728, 0.9969], ["Ga", 0.3379, 0.1845, 0.0014], ["Ga", 0.486, 0.4787, 0.0029], ["Ga", 0.6655, 0.8307, 0.9959], ["Ga", 0.4949, 0.0111, 0.9993], ["Ga", 0.6726, 0.3336, 0.0093], ["Ga", 0.8173, 0.652, 0.9964], ["Ga", 0.8239, 0.1555, 0.9983], ["N", 0.1665, 0.6683, 0.0098], ["N", 0.3229, 0.0042, 0.0107], ["N", 0.1675, 0.1667, 0.0143], ["N", 0.3314, 0.5043, 0.0126], ["N", 0.5012, 0.8413, 0.01], ["N", 0.5073, 0.3304, 0.0163], ["N", 0.6539, 0.6569, 0.0105], ["N", 0.8295, 0.9943, 0.0113], ["N", 0.6672, 0.1645, 0.0135], ["N", 0.8408, 0.5016, 0.0119], ["N", 0.9875, 0.8283, 0.0094], ["N", 0.9962, 0.3255, 0.0117], ["Ga", 0.1676, 0.668, 0.0468], ["Ga", 0.3308, 0.9994, 0.0474], ["Ga", 0.1659, 0.1645, 0.0499], ["Ga", 0.334, 0.5031, 0.0492], ["Ga", 0.5011, 0.8344, 0.0468], ["Ga", 0.4992, 0.3328, 0.0514], ["Ga", 0.6664, 0.6673, 0.0473], ["Ga", 0.8325, 0.9984, 0.0475], ["Ga", 0.6666, 0.1632, 0.0496], ["Ga", 0.838, 0.5046, 0.0488], ["Ga", 0.9984, 0.8327, 0.0465], ["Ga", 0.9973, 0.3321, 0.0484], ["N", 0.0, 0.5, 0.0605], ["N", 0.1667, 0.8333, 0.0605], ["N", 0.0, 0.0, 0.0605], ["N", 0.1667, 0.3333, 0.0605], ["N", 0.3333, 0.6667, 0.0605], ["N", 0.3333, 0.1667, 0.0605], ["N", 0.5, 0.5, 0.0605], ["N", 0.6667, 0.8333, 0.0605], ["N", 0.5, 0.0, 0.0605], ["N", 0.6667, 0.3333, 0.0605], ["N", 0.8333, 0.6667, 0.0605], ["N", 0.8333, 0.1667, 0.0605], ["Ga", 0.0, 0.5, 0.0971], ["Ga", 0.1667, 0.8333, 0.0971], ["Ga", 0.0, 0.0, 0.0971], ["Ga", 0.1667, 0.3333, 0.0971], ["Ga", 0.3333, 0.6667, 0.0971], ["Ga", 0.3333, 0.1667, 0.0971], ["Ga", 0.5, 0.5, 0.0971], ["Ga", 0.6667, 0.8333, 0.0971], ["Ga", 0.5, 0.0, 0.0971], ["Ga", 0.6667, 0.3333, 0.0971], ["Ga", 0.8333, 0.6667, 0.0971], ["Ga", 0.8333, 0.1667, 0.0971], ["N", 0.1667, 0.6667, 0.109], ["N", 0.3333, 1.0, 0.109], ["N", 0.1667, 0.1667, 0.109], ["N", 0.3333, 0.5, 0.109], ["N", 0.5, 0.8333, 0.109], ["N", 0.5, 0.3333, 0.109], ["N", 0.6667, 0.6667, 0.109], ["N", 0.8333, 1.0, 0.109], ["N", 0.6667, 0.1667, 0.109], ["N", 0.8333, 0.5, 0.109], ["N", 0.0, 0.8333, 0.109], ["N", 1.0, 0.3333, 0.109], ["Ga", 0.1667, 0.6667, 0.1456], ["Ga", 0.3333, 1.0, 0.1456], ["Ga", 0.1667, 0.1667, 0.1456], ["Ga", 0.3333, 0.5, 0.1456], ["Ga", 0.5, 0.8333, 0.1456], ["Ga", 0.5, 0.3333, 0.1456], ["Ga", 0.6667, 0.6667, 0.1456], ["Ga", 0.8333, 1.0, 0.1456], ["Ga", 0.6667, 0.1667, 0.1456], ["Ga", 0.8333, 0.5, 0.1456], ["Ga", 0.0, 0.8333, 0.1456], ["Ga", 1.0, 0.3333, 0.1456], ["N", 0.0, 0.5, 0.1576], ["N", 0.1667, 0.8333, 0.1576], ["N", 0.0, 0.0, 0.1576], ["N", 0.1667, 0.3333, 0.1576], ["N", 0.3333, 0.6667, 0.1576], ["N", 0.3333, 0.1667, 0.1576], ["N", 0.5, 0.5, 0.1576], ["N", 0.6667, 0.8333, 0.1576], ["N", 0.5, 0.0, 0.1576], ["N", 0.6667, 0.3333, 0.1576], ["N", 0.8333, 0.6667, 0.1576], ["N", 0.8333, 0.1667, 0.1576], ["Ga", 0.0, 0.5, 0.1941], ["Ga", 0.1667, 0.8333, 0.1941], ["Ga", 0.0, 0.0, 0.1941], ["Ga", 0.1667, 0.3333, 0.1941], ["Ga", 0.3333, 0.6667, 0.1941], ["Ga", 0.3333, 0.1667, 0.1941], ["Ga", 0.5, 0.5, 0.1941], ["Ga", 0.6667, 0.8333, 0.1941], ["Ga", 0.5, 0.0, 0.1941], ["Ga", 0.6667, 0.3333, 0.1941], ["Ga", 0.8333, 0.6667, 0.1941], ["Ga", 0.8333, 0.1667, 0.1941], ["N", 0.1667, 0.6667, 0.2061], ["N", 0.3333, 1.0, 0.2061], ["N", 0.1667, 0.1667, 0.2061], ["N", 0.3333, 0.5, 0.2061], ["N", 0.5, 0.8333, 0.2061], ["N", 0.5, 0.3333, 0.2061], ["N", 0.6667, 0.6667, 0.2061], ["N", 0.8333, 1.0, 0.2061], ["N", 0.6667, 0.1667, 0.2061], ["N", 0.8333, 0.5, 0.2061], ["N", 0.0, 0.8333, 0.2061], ["N", 1.0, 0.3333, 0.2061], ["H", 0.3333, 1.0, 0.2252], ["H", 0.1667, 0.1667, 0.2252], ["H", 0.3333, 0.5, 0.2252], ["H", 0.5, 0.8333, 0.2252], ["H", 0.6667, 0.6667, 0.2252], ["H", 0.6667, 0.1667, 0.2252], ["H", 0.8333, 0.5, 0.2252], ["H", 0.0, 0.8333, 0.2252], ["H", 1.0, 0.3333, 0.2252], ["O", 0.0444, 0.0739, 0.9667], ["Ba", 0.068, 0.084, 0.7069], ["Ba", 0.1898, 0.3882, 0.8191], ["O", 0.3804, 0.3354, 0.9768], ["Ca", 0.3129, 0.15, 0.8416], ["O", 0.289, 0.4175, 0.6391], ["Ba", 0.8513, 0.5281, 0.6933], ["O", 0.9949, 0.6266, 0.613], ["Ca", 0.807, 0.6873, 0.6274], ["O", 0.5326, 0.3669, 0.7469], ["O", 0.3225, 0.5603, 0.7832], ["O", 0.6895, 0.2593, 0.6677], ["O", 0.03, 0.6121, 0.8893], ["Ba", 0.7035, 0.9136, 0.7465], ["Ca", 0.1467, 0.3914, 0.6727], ["O", 0.655, 0.9085, 0.7956], ["O", 0.4918, 0.0357, 0.5604], ["O", 0.1832, 0.2348, 0.857], ["Ba", 0.7279, 0.3236, 0.9486], ["O", 0.0092, 0.4646, 0.5604], ["O", 0.3237, 0.8207, 0.6754], ["Ca", 0.5154, 0.8802, 0.5863], ["O", 0.2149, 0.4024, 0.7127], ["Ba", 0.5613, 0.0749, 0.873], ["O", 0.3285, 0.7923, 0.6146], ["O", 0.703, 0.347, 0.5581], ["O", 0.0345, 0.5082, 0.6662], ["O", 0.8871, 0.849, 0.7647], ["Ca", 0.5967, 0.6301, 0.578], ["Ba", 0.4513, 0.4238, 0.7086], ["O", 0.6689, 0.7818, 0.61], ["O", 0.8285, 0.179, 0.8525], ["Ba", 0.3625, 0.0245, 0.7045], ["O", 0.2823, 0.8903, 0.7959], ["O", 0.3635, 0.2734, 0.804], ["O", 0.9811, 0.9264, 0.6214], ["O", 0.9272, 0.8002, 0.7019], ["Ca", 0.0048, 0.7862, 0.7399], ["O", 0.932, 0.5452, 0.7387], ["Ba", 0.9256, 0.8514, 0.942], ["O", 0.976, 0.9059, 0.8239], ["O", 0.1333, 0.7849, 0.5589], ["Ba", 0.2132, 0.3338, 0.5904], ["O", 0.0022, 0.2278, 0.791], ["Ca", 0.9351, 0.3647, 0.8847], ["O", 0.6948, 0.2704, 0.7901], ["Ca", 0.178, 0.6476, 0.5834], ["Ca", 0.8183, 0.0105, 0.6316], ["O", 0.0537, 0.0652, 0.5579], ["Ba", 0.1544, 0.6329, 0.9329], ["Ca", 0.7731, 0.7852, 0.8005], ["Ca", 0.8583, 0.5479, 0.5781], ["Ca", 0.4565, 0.4616, 0.777], ["Ba", 0.5041, 0.5486, 0.9464], ["O", 0.9799, 0.1744, 0.6627], ["Ca", 0.417, 0.7956, 0.7851], ["O", 0.9963, 0.4513, 0.9647], ["Ca", 0.5984, 0.3543, 0.8161], ["O", 0.6733, 0.9322, 0.6655], ["Ca", 0.1461, 0.1454, 0.6414], ["O", 0.7627, 0.5906, 0.9642], ["O", 0.3603, 0.6729, 0.9631], ["O", 0.3659, 0.6642, 0.5617], ["Ba", 0.6465, 0.4458, 0.8864], ["Ca", 0.7847, 0.1434, 0.808], ["O", 0.8745, 0.1356, 0.723], ["O", 0.9677, 0.1867, 0.6035], ["Ba", 0.4364, 0.0987, 0.7685], ["Ba", 0.0259, 0.3616, 0.7488], ["Ca", 0.8774, 0.919, 0.5825], ["Ba", 0.7977, 0.1796, 0.5725], ["Ba", 0.0982, 0.0577, 0.7835], ["O", 0.7236, 0.289, 0.9035], ["O", 0.6682, 0.5523, 0.7959], ["Ba", 0.1884, 0.9428, 0.5956], ["O", 0.2879, 0.9507, 0.8564], ["O", 0.5475, 0.6822, 0.7132], ["Ba", 0.3152, 0.0837, 0.9399], ["O", 0.6703, 0.6018, 0.6617], ["O", 0.4374, 0.3634, 0.9141], ["Ca", 0.5149, 0.2881, 0.5805], ["O", 0.672, 0.8219, 0.9618], ["O", 0.3289, 0.196, 0.6076], ["O", 0.4558, 0.8984, 0.7454], ["O", 0.2007, 0.0098, 0.7377], ["Ba", 0.5021, 0.0261, 0.6467], ["O", 0.1388, 0.8335, 0.962], ["O", 0.7972, 0.1493, 0.9649], ["Ca", 0.183, 0.8553, 0.8905], ["Ba", 0.879, 0.3535, 0.6321], ["Ca", 0.7437, 0.4571, 0.7647], ["Ba", 0.1125, 0.7753, 0.827], ["Ca", 0.7287, 0.7805, 0.6879], ["O", 0.6642, 0.0764, 0.6109], ["Ba", 0.9469, 0.0331, 0.8602], ["O", 0.5372, 0.2744, 0.8548], ["O", 0.0724, 0.3308, 0.9122], ["Ca", 0.0108, 0.2509, 0.95], ["Ca", 0.2153, 0.255, 0.8979], ["Ca", 0.7924, 0.1399, 0.6858], ["Ca", 0.5219, 0.9035, 0.9469], ["Ba", 0.4979, 0.3572, 0.6445], ["O", 0.2914, 0.1605, 0.6735], ["O", 0.5, 0.067, 0.9672], ["O", 0.6605, 0.4885, 0.6025], ["O", 0.3806, 0.9072, 0.9155], ["Ba", 0.3286, 0.688, 0.7174], ["O", 0.1089, 0.0057, 0.9066], ["O", 0.8148, 0.7046, 0.5599], ["Ba", 0.4754, 0.692, 0.6453], ["O", 0.6882, 0.888, 0.5591], ["O", 0.4484, 0.4236, 0.5576], ["Ca", 0.1567, 0.7098, 0.6467]]}, "definitions": "The barrier for holes is the channel's valence edge less the insulator's, and that for electrons is the insulator's conduction edge less the channel's. By our own rule, the glass's valence edge passes over one filled level for every 20 anions, which in oxides usually puts it 0.2 to 0.7 eV under the highest, and with nitrogen can put it further. Its conduction edge passes over up to as many empty levels that are spread over fewer than ten atoms.", "run_times": ["r²SCAN and HSE06 on the channel's crystal (4 atoms): 11 s on 16 vCPUs (Intel Xeon).", "melt, quench and vibrations of the glass with PET-MAD, 6 runs (100 atoms): 891 to 988 s each on 4 vCPUs (Intel Xeon).", "r²SCAN relaxation of the glass in the DFT code, 6 runs (100 atoms): 299 to 728 s each on 16 vCPUs (AMD EPYC, Intel Xeon).", "levels of the glass in the DFT code, once with HSE06 and twice with dielectric-dependent PBE0, 6 runs (100 atoms): 329 to 608 s each on 16 vCPUs (AMD EPYC, Intel Xeon).", "melt and quench of the insulator on the channel with PET-MAD, 10 runs (281 atoms): 590 to 2,289 s each on 16 vCPUs (AMD EPYC, Intel Xeon).", "r²SCAN relaxation of the stack in the DFT code, 10 runs (371 atoms): 544 to 1,800 s each on 16 vCPUs (AMD EPYC, Intel Xeon)."]}